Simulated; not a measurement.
{"formula": "Cd2Sn2AsP3", "space_group": "C2", "property": "point defect", "of": {"defect": "Sb on Sn's site"}, "method": {"name": "HSE06 supercell at one k-point, with the atoms held where r²SCAN+rVV10 left them after a search in PBEsol, and corrected for its size", "program": "VASP 6.6.1, with our DFT code for the band gap and the permittivities, and pydefect 0.10.1 for the correction"}, "notes": ["Charges from +1 to −1 were calculated, in a supercell of 48 atoms whose images lie 11.1 Å apart. There, at one mean-value k-point, away from Γ, VASP relaxed eleven defect structures with PBEsol, and then, with r²SCAN+rVV10, the best at each charge that the defect held. A relaxation stops, often at its first step in the second functional, once it is predicted to gain under 4 meV more in the first or 8 meV in the second, and that gain is counted. One that runs out of steps may have up to 50 meV left. The size correction (after Kumagai and Oba) uses a static permittivity of 13.9 to 14.3 by axis.", "Only the nearest neighbours are listed, so longer bonds may be left out.", "A shallow level's depth isn't the hybrid's own, since the model takes its mass and permittivity from the study in r²SCAN."], "caution": "The crystal's structure or ground state is in some doubt; see the notes after the results.", "values": {"host_band_gap_eV": 0.97, "stable_charges": [1, 0], "transition_levels": [{"charges": "+1/0", "above_valence_band_eV": 0.97, "below_conduction_band_eV": 0.0, "kind": "shallow donor"}]}, "structure": {"cell": {"a": 13.079, "b": 5.939, "c": 5.977, "beta": 116.97}, "sites": [["Cd", "4c", 0.1297, 0, 0.8697], ["Sn", "4c", 0.1256, 0.511, 0.3785], ["As", "2a", 0, 0.2561, 0], ["P", "2b", 0, 0.751, 0.5], ["P", "4c", 0.2505, 0.2596, 0.7409]], "relaxed_in": "r²SCAN+rVV10", "starting_structure": "a calculated one from the Open Quantum Materials Database"}, "ground_state": {"method": "r²SCAN+rVV10", "program": "our DFT code", "energy_above_hull_meV_per_atom": 2, "magnetic_order": "none"}, "notes_on_the_results": {"notes": ["VASP then ran HSE06 on two of the defect's structures and on the perfect cell, with the atoms held. Those are the states that were stable in r²SCAN or might become so, and the hybrid hasn't tested any other charge. The valence-band top is the perfect cell's highest level, moved by r²SCAN's step from its k-point to the true top, and the gap of 1.0 eV is HSE06's by our DFT code. These values leave out spin–orbit coupling, which narrows the ground state's gap by 0.02 eV.", "As the Fermi level rises through the gap, the defect's charge goes from +1 to 0. (+1/0) is shallow: no deeper state of its electron was found, and a hydrogen-like model with a calculated band mass of 0.082 free-electron masses binds it by under 0.01 eV. No negative state was found to be stable in the gap.", "Counting from the valence-band top, the study from r²SCAN+rVV10's energies, in the same gap, has (+1/0) shallow, under 0.01 eV from the conduction-band bottom by a hydrogen-like model.", "At a charge of +1, it has 3 P at 2.51 Å and 1 As at 2.61 Å, where Sn had 3 P at 2.52 Å and 1 As at 2.60 Å.", "The remaining notes are on the crystal's structure and ground state.", "At its size, the gap in r²SCAN+rVV10 is typically 20 to 40% too narrow, by our tests, and can be under half the real one."], "on_the_method": {"known_error": "Twenty donors' levels were 0.13 eV from measured ones on average, but the eight deeper than 0.1 eV were 0.3 off and the worst 1.2."}}, "run_times": {"this_property": ["Our DFT code, r²SCAN single point, 2 runs (8 atoms): 12 s (48 k-points) and 27 s (200 k-points) on 4 vCPUs.", "Our DFT code, r²SCAN single point with band energies, 2 runs (8 atoms, 128 k-points): 17 s (bands at 5 k-points) and 34 s (bands at 194 k-points) on 4 vCPUs (Intel Xeon 6975P-C).", "Our DFT code, HSE06 single point (8 atoms, 75 k-points): 68 s on 16 vCPUs (AMD EPYC).", "Our DFT code, r²SCAN single point with band energies (8 atoms, 5×5×5 k-mesh, bands at 4 k-points): 10 s on 4 vCPUs (Intel Xeon 6975P-C).", "Our DFT code, r²SCAN DFPT Γ-point phonons, permittivity and Born charges with their ground state (8 atoms, 200 k-points, further k-points of its own for the field's response): 20 min on 4 vCPUs (Intel Xeon Platinum 8259CL).", "pydefect, finite-size charge corrections, 16 runs: 2 to 5 s each on 4 vCPUs, summing to 63 s.", "Its runs, timed or not, include those on the perfect crystal, and the semilocal search for the defect's structures."]}}